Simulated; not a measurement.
{"formula": "KHg2AlBr4", "space_group": "P1", "property": "orbital make-up of the electronic states", "method": {"name": "r²SCAN+rVV10, with Löwdin's projections of the states", "program": "our DFT code", "known_error": "In our tests on 61 crystals, our DFT code and VASP agreed within 0.05 eV on a centre and 1 point on a share nine times in ten, but another choice of orbitals often changes a share by 10 to 60% of itself, and typically moves a centre by 0.1 eV, or by 0.3 for an early metal's d and 0.7 for a metal's p."}, "notes": ["Our DFT code projects the states on free atoms' orbitals, made orthogonal by Löwdin's method, and our own script averages over energy, so counts and shares are approximate.", "A shell's centre is the mean energy of the middle 80% of its filled states, over all its element's atoms, and its marks are the means around their 10% and 90% points. Its count includes its share of the bonds, so a formally empty shell has one too.", "Energies are from the valence-band top, and states are counted down to −17 eV. A shell may have gaps between its marks, so its centre is a mean and needn't be a level. Weight in a distant band can pull a mark far out, and the centre too.", "The shares of the highest filled and the lowest empty state are means over any states that are degenerate with them. Those within 0.3 eV can differ, since a flatter band nearby can outweigh that state.", "These states are calculated without spin–orbit coupling, which would split Br 4p and Hg 5d.", "The remaining notes are on the crystal's structure and ground state.", "The gap of a halide in r²SCAN+rVV10 is typically 25 to 35% too narrow, by our tests.", "With spin–orbit coupling a gap in r²SCAN+rVV10 is usually too narrow, so it needn't be nearer the real one than the gap without."], "caution": "Some of these results are doubtful; see the notes after them.", "structure": {"cell": {"a": 6.401, "b": 6.896, "c": 7.123, "alpha": 72.3, "beta": 64.04, "gamma": 84.83}, "sites": [["K", "1a", 0, 0, 0], ["Hg", "1a", 0.4173, 0.2178, 0.4839], ["Hg", "1a", 0.9559, 0.216, 0.4036], ["Al", "1a", 0.6429, 0.5521, 0.8387], ["Br", "1a", 0.0053, 0.5774, 0.8279], ["Br", "1a", 0.3743, 0.6834, 0.1072], ["Br", "1a", 0.5393, 0.2076, 0.9454], ["Br", "1a", 0.6512, 0.7003, 0.499]], "relaxed_in": "r²SCAN+rVV10", "starting_structure": "a calculated one from the Alexandria database"}, "values": {"filled_shells": {"K 3p": {"electrons_per_atom": 6.0, "centre_eV": -14.09, "lower_mark_eV": -14.1, "upper_mark_eV": -14.0}, "Hg 5d": {"electrons_per_atom": 10.0, "centre_eV": -5.43, "lower_mark_eV": -5.8, "upper_mark_eV": -5.1}, "Al 3p": {"electrons_per_atom": 1.6, "centre_eV": null, "lower_mark_eV": null, "upper_mark_eV": -3.8}, "Br 4p": {"electrons_per_atom": 5.5, "centre_eV": -3.34, "lower_mark_eV": -5.2, "upper_mark_eV": -2.2}}, "shares_within_0.3_eV_of_the_valence_band_top_percent": {"Br 4p": 6, "Hg 5d": 2, "the rest": 92}, "shares_within_0.3_eV_of_the_conduction_band_bottom_percent": {"Al 3p": 3, "Br 4p": 2, "the rest": 95}, "shares_of_the_highest_filled_state_percent": {"Br 4p": 7, "Hg 5d": 2, "the rest": 91}, "shares_of_the_lowest_empty_state_percent": {"Al 3p": 6, "Br 4p": 2, "the rest": 91}}, "ground_state": {"method": "r²SCAN+rVV10", "program": "our DFT code", "energy_above_hull_meV_per_atom": 111, "magnetic_order": "none"}, "notes_on_the_results": {"notes": ["Part of Al 3p lies far down, among the s bands, which pull its lower mark down to −15.7 eV, and can pull its centre too, which comes out at −8.26 eV, so neither is given as a value.", "The highest energy at which K 3p holds most of the states is −14.00 eV, and the next band begins 7.40 eV above that.", "The rest of the states lies in shells that aren't named, such as most elements' outer s, or in no orbital, as between the atoms. At the valence-band top and conduction-band bottom it is so large that the named shells are a poor description. Most metals' empty p shells aren't projected on, so their neighbours' counts and shares take in part of that weight.", "The remaining notes are on the crystal's structure and ground state.", "The crystal's relaxation moved far from the starting structure."]}, "run_times": {"this_property": ["Our DFT code, r²SCAN+rVV10 single point with density of states (8 atoms, 80 k-points, 810-point k-mesh for the density of states): 93 s on 16 vCPUs (Intel Xeon)."]}}